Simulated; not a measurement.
{"film": "Al3Ta", "face": "Al₃Ta(110)", "precursor": "Ta((CH3)3CN)(N(CH3)2)3", "co_reactants": ["AlH3(N(CH3)3)"], "about": "A calculated cycle of thermal atomic layer deposition (ALD), in growth on one face of the film itself, so it says nothing of nucleation on another material. Its values are calculated, and use a measurement only where they say so. The precursor and the process may never have been tried, and volatility wasn't calculated. * marks an adsorbed species, (g) a gas and (s) a solid. Formulas show which atoms are joined, and no multiple bonds.", "caveat": "In rev-vdW-DF2's tests of this slab with Cl, CO and an adatom, a finer k-mesh than the energies' moved an energy of adsorption by up to 0.01 eV (0.7%), a wider cell (where the site was the same) by 0.01 eV (0.6%), and more held layers by 0.04 eV (2.3%), where the percentages are of those energies' mean size.", "series": ["Thermal ALD on Al₃Ta(110) with AlH3(N(CH3)3), in which the metal's precursor changes", "Thermal ALD on Al₃Ta(110) from Ta((CH3)3CN)(N(CH3)2)3, in which the co-reactant changes", "Thermal ALD from Ta((CH3)3CN)(N(CH3)2)3 and AlH3(N(CH3)3), in which the film or its face changes"], "method": {"slab": "The slab was cut from the crystal at rev-vdW-DF2's lattice (a = 3.846, c = 8.550 Å), and is 8.1 Å thick, with its lowest 57% of atoms held and Al outermost. In rev-vdW-DF2 it had the lowest surface energy of 23 endings of 9 low-index faces that aren't polar, each in its smallest cell, at chemical potentials midway between those of the film's equilibria with its two neighbouring solids.", "dft": "Plane-wave PAW DFT in our DFT code. Each adsorbed fragment and each step was calculated alone on a slab about 11 to 14 Å wide. Learned potentials proposed poses and paths, and rev-vdW-DF2 gave the structures and the adsorbates' harmonic vibrations. r²SCAN+rVV10, optB88-vdW and RPBE are single points on those. optB88-vdW is close kin to rev-vdW-DF2, so their agreement shows little. RPBE has no dispersion, and can leave a molecule unbound on those structures, which acts as a false barrier to its landing, so its kinetics means little for bulky precursors.", "network": "The steps were listed by rule: the loss of each ligand, the scissions of small fragments, chosen transfers of H and of ligands, and the ways to volatile products. A step outside that list may be faster. A metal complex or silane that any of our cycles doses is taken only in the pose in which it lands, even where a step makes it on the face. Some have a form that is lower by 0.2 to about 2 eV, so such a step can be far too slow. A larger ligand breaks down only by the one or two routes that a rough search with the learned potential PET-MAD found easiest, and takes H in one order. That choice matters: for one Ru precursor, adding other cycles' carbon fragments cut the growth 7 to 600 times, and the precursor's own deposition thousands of times. The co-reactant by itself runs on all this cycle's steps, which depend on the precursor's ligands, so its own deposit, and whether growth counts as self-limited, can differ greatly between cycles on one face.", "rates": "Harmonic transition-state theory, on the adsorbates' own modes less a saddle's lowest, with those under 50 cm⁻¹ raised to that, and ideal gases with their full entropy. There's no tunnelling, and equivalent paths count once. Diffusion and a molecule's landing in its adsorbed state are assumed to have no barrier. An atom joins or leaves a solid, with no barrier, as a bare adatom. On a flat face a lone one usually lies well above the solid, so the last ligand may leave more easily at a real step or island. A metal atom can also do so with one of the face's O, as at a kink, and in a further run with one halogen. Either can give etching, which may or may not be real. Where DFT's layers of a compound film's own elements, or of Al or Zn, gather into islands, atoms also pass straight between those and the solids, which can speed etching as well as growth, though a step's values are a lone adatom's. Other atoms first have to leave theirs.", "simulation": "Our own mean-field rate equations, with 15 sites a nm² and nothing fitted to measurements, ran from the clean face for up to 100 cycles. Residues can go on building up for thousands, so even a growth that isn't marked as still changing may later fall, or stop. By-products never return, one with a metal, Si or B but no C or H leaves no faster than its vapour pressure in that functional allows (where it isn't also a reactant, and the calculated solids and 100 Pa of O2 can make it up; RPBE's is often many powers of ten above the others', and can give false etching), and the face keeps its structure. In a cycle, residues stay on top and block the face, and a solid that their chemical potentials favour is only noted. The precursor was also run by itself, on the steps that all its cycles on this face share, and once more with its metal's carbides, nitrides, oxides and phosphides free to grow and one atomic layer of the film within reach. Any carbon of its own can also become graphite, with no barrier, in a third such run, and in no other. In those three its own O, and its N except on a nitride, are crowded as its other fragments are. No other solid has a surface of its own, so the model can miss the growth of an oxide that ends a real window. The cycles ended sooner only where they repeated exactly, or were very slow to integrate. Any others are marked as still changing if their deposit varied by over 5% plus 0.005 atoms a nm² in the last 30, unless they swing. A swing's mean can depend on the time steps. The metal and each calculated compound of the film's two elements can grow, with no barrier to nucleation or to mixing, though a bare metal atom reaches a compound only through its pure solid, and one atomic layer of the earlier film can react in each cycle, or in the whole of a reactant's run by itself. Many windows rest on that depth. Bare foreign adatoms that are under 1e-20 a site name no solid, unless the face also holds islands of them, or bare carbon chains.", "crowding": "A fragment's binding weakens as in DFT's layers of it, or of one with the same two or more atoms other than H, and steeply beyond the densest, which a small cell can make too sharp for a large ligand. Any other, and NH3, is raised by the layer's spreading pressure times its van der Waals footprint, and if it's volatile by at most its binding. Any attraction in DFT's layers is left out, unless single atoms gather into islands. A gas with a calculated vapour pressure counts as volatile above 1e-4 Pa, a sharp switch that can itself start or stop the growth. Only this cycle's own layers lend their curves, so another cycle on this face may crowd the same fragment differently. A molecule that may lie on top of the layer takes almost no room, so one that evaporates slowly can pile up past a layer. A metal complex's saddle is raised as its reactants are, and any other by the mean of its two sides. There are no hydrogen bonds between unlike species, so NH3 and H2O are hindered too much. In 5678 of our rev-vdW-DF2 calculations of a fragment or a saddle in a layer of another, made after this rule was chosen, the mean rise was 0.52 eV, and 0.80 eV by this rule, whose mean error was 0.50 eV (77% of the rises' mean size). 40% of those layers were of O, CO, Cl or F, and 75% on pure metals. A full layer can jam, since a step's products need their whole size in it, which can give a false lack of growth. Growth can be very sensitive to those sizes: making one residue 7% smaller cut one cycle's a hundredfold, and giving fragments that differ only in H their own sizes, in place of one, moved some onsets by over 200 K, in several functionals alike. The model also assumes that H crowds only H, that bare metal atoms crowd only each other, that a co-reactant's own O, N, halogen, Si, B, Al or Zn species crowd only each other (but for O beside a halide or oxide precursor), and that all the rest crowd each other. In DFT's layers those groups do crowd each other. The assumption stands in for a real layer's defects and for reactions on top of it, so the groups' amounts can add up to more than a real face holds. One further run has a single group. Where a layer was calculated in two cells, and its lone fragment binds more strongly in the wider one than in the narrower, that gain is left out, as is any smaller repulsion. Once off its Al, the alane's amine is crowded with the precursor's residues, on its own layer's curve, but is raised by at most its binding."}, "checks_against_measurements": ["This model missed our pass mark against published processes (70% of each outcome right, and temperatures within 50 K, better than guessing their median and 75% in order). So did an earlier version, whose cases guided its changes. It ran at its own doses, on flat faces, and is fitted to no case, but wasn't built blind to any. Growth counted, self-limited or not, at any temperature that the paper tried, unless one foreign solid stayed favoured. The figures are rev-vdW-DF2's. Its new cases are too few for a pass. Of 6 processes that grew the metal, it grew it in 3, but all of those are just old cases with one more dose. In 6 that grew an oxide or a nitride, it grew no metal, but nothing else either. For 7 precursors, its temperatures of decomposition were a mean 219 K from the published ones (42% of the absolute temperature; +162 K with its sign), or 120 K (23%; +40 K) if their carbon can become graphite, against 85 K for guessing their median. Many of the published ones are only upper bounds, and one is disputed. On the old cases, which are no test of the changes, it grew the metal in 19 of the 24 that did (RPBE in 4, and rev-vdW-DF2 in 2 if every adsorbate crowds every other), and wrongly in 3 of the 11 that didn't. It was off by 78 K (16%; +58 K) in 18 lowest reported temperatures of growth, against 47 K for guessing, and by 267 K (50%; +255 K) in 8 of decomposition, or 126 K (24%; +37 K) with graphite, against 86 K. Temperatures outside 50 to 650 °C count as those ends, and without graphite 9 of the 15 precursors didn't decompose below 650 °C. Most of the processes that grew the metal burn the ligands of Ru, Rh or Ir, and none confirms the model's growth from a chloride, or of a silicide or an aluminide.", "Against the tabulated enthalpies of 26 whole reactions of 12 precursors (halides, carbonyls and RuO₄), for each molecule of precursor, the mean absolute error was 1.57 eV (47% of the mean size) in rev-vdW-DF2, 1.59 (47%) in r²SCAN+rVV10, 1.94 (57%) in optB88-vdW and 1.76 (52%) in RPBE. Every one was too far uphill in every method, so the methods' spread doesn't show this error. VASP repeated three of them in all but RPBE, and was a further 0.05 to 0.36 eV uphill (2% to 13% of the error). In rev-vdW-DF2, 93 differences between them of over 0.3 eV (5.1 on average) were 15% off, and 95% had the right sign. So rev-vdW-DF2 missed our pass mark (0.5 eV and 15%). For 3 that burn two precursors' ligands, the mean absolute error was 5.53 eV (8.9% of the mean size) in rev-vdW-DF2, 4.46 (7.1%) in r²SCAN+rVV10, 5.67 (9.1%) in optB88-vdW and 4.88 (7.8%) in RPBE. So rev-vdW-DF2 missed our pass mark (the same).", "Against 15 barriers of small molecules on Ru, Rh, Ir and NiAl, derived from measurements (three are those of functionals that match molecular beams, one of them RPBE), the mean absolute error was 0.41 eV (46% of the mean size) in rev-vdW-DF2, 0.50 (55%) in r²SCAN+rVV10, 0.35 (39%) in optB88-vdW and 0.16 (18%) in RPBE. On average rev-vdW-DF2 put the 7 from the gas 0.56 eV (77%) too low, the 5 splittings on the surface 0.29 eV (31%) too low and the 3 recombinations 0.28 eV (22%) too high. In rev-vdW-DF2, 29 differences between them of over 0.2 eV (0.87 on average) were 58% off, and 86% had the right sign. So rev-vdW-DF2 missed our pass mark (0.2 eV and 25%, with differences under 50% off and 85% right in sign). RPBE met it. Trends between faces are barely tested. No measured case had a halogen, a precursor or a large ligand, or was on Mo or a silicide.", "Against 9 binding energies of H, O and small molecules on Ru, Rh and Ir, derived from measurements, the mean absolute error was 0.33 eV (29% of the mean size) in rev-vdW-DF2, 0.49 (43%) in r²SCAN+rVV10, 0.33 (29%) in optB88-vdW and 0.29 (25%) in RPBE. In rev-vdW-DF2, all of them were too strong. RPBE's error is mostly that of NH₃ and two alkanes, which it binds too weakly or not at all. So rev-vdW-DF2 missed our pass mark (0.2 eV and 25%, with differences under 50% off and 85% right in sign). Trends between faces are barely tested. No measured case had a halogen, a precursor or a large ligand, or was on Mo or a compound."], "this_network": {"fragments": 88, "steps": {"with a saddle": 130, "with no saddle on their lowest proposed path": 2}, "layers": 16}, "how_steps_are_given": "All are for the bare face, and count from reactants that lie apart, so crowding changes them. A rate is the constant times each reactant's coverage, and a landing's is for one site at its dose's pressure. The lists of fastest steps rank only scissions, chosen transfers and desorption, and not additions or most other reverse steps, which may be faster.", "cycle": {"simulation": "rev-vdW-DF2's at 300 °C", "outcome": "the cycles deposit an excess of the co-reactant's metal, off the film's composition, with solid AlN favoured; the co-reactant by itself, from the clean face, goes on depositing its own metal", "route": "One closed route along that cycle's net flows, for one unit of Al3Ta. Others run beside it, so its net reaction needn't be the balance.", "net": {"reaction": "Ta((CH3)3CN)(N(CH3)2)3(g) + 3 AlH3(N(CH3)3)(g) → Al3Ta(s) + (CH3)3CNH2(g) + 3 N(CH3)3(g) + 3 CH3NCH2(g) + 5 H2(g)", "electronic energy, and free energy at 200, 300 and 400 °C with each gas at 1 bar, in eV": {"rev-vdW-DF2": [2.96, -2.55, -3.59, -4.63], "r²SCAN+rVV10": [3.16, -2.35, -3.39, -4.43], "optB88-vdW": [3.77, -1.73, -2.77, -3.82], "RPBE": [1.5, -4.0, -5.04, -6.09]}, "by_other_methods": {"about": "Enthalpy at 298 K, partly from measurement. The gases and the solid's free atoms are in each method, in Gaussians, with rev-vdW-DF2's vibrations. The atoms condense by their elements' measured enthalpies of sublimation (CRC Handbook, 2000), and a compound forms from its elements in rev-vdW-DF2. It has no spin–orbit coupling, whose lowering of a heavy atom would put deposition further downhill. No rate or simulation uses it. Against the tabulated enthalpies of 12 reductions of gaseous halides and oxides by H₂, the mean absolute error was 0.46 eV (20% of the mean size) in ωB97M-V, 0.55 (23%) in ωB97M(2) and 0.35 (15%) in CCSD(T). So ωB97M-V missed our pass mark (0.5 eV and 15%). On the 26 reactions by which the slabs' methods were checked, the mean absolute error was 0.72 eV (21% of the mean size) in ωB97M-V, 0.85 (25%) in ωB97M(2) and 0.32 (9.4%) in CCSD(T). On the 3 that burn ligands, the mean absolute error was 1.68 eV (2.7% of the mean size) in ωB97M-V, 1.68 (2.7%) in ωB97M(2) and 0.32 (2.1%) in CCSD(T) (on the 1 that gave a value). No scored case had Rh or Ir.", "enthalpy_at_25_°C_eV": {"CCSD(T)": 3.03, "ωB97M-V": 2.78, "ωB97M(2)": 3.47}}}, "doses": [{"dose": "Ta((CH3)3CN)(N(CH3)2)3", "sum": "Ta((CH3)3CN)(N(CH3)2)3(g) → Ta((CH3)3CN)(N(CH3)2)* + 2 CH3NCH2(g) + H2(g)", "steps": [{"step": "Ta((CH3)3CN)(N(CH3)2)3(g) → Ta((CH3)3CN)(N(CH3)2)3*", "rev-vdW-DF2": [-2.58, 0.0, 3.6, 3.6, 3.5], "r²SCAN+rVV10": [-2.8, 0.0, 3.6, 3.6, 3.5], "optB88-vdW": [-2.7, 0.0, 3.6, 3.6, 3.5], "RPBE": [0.32, 0.32, -10.9, -10.1, -9.5]}, {"step": "Ta((CH3)3CN)(N(CH3)2)3* → Ta((CH3)3CN)(N(CH3)2)2* + N(CH3)2*", "rev-vdW-DF2": [-0.67, 0.63, 7.3, 8.5, 9.3], "r²SCAN+rVV10": [-0.63, 0.68, 6.8, 8.0, 8.9], "optB88-vdW": [-0.63, 0.63, 7.4, 8.5, 9.3], "RPBE": [-1.12, 0.45, 9.3, 10.1, 10.7], "bonds_at_the_saddle": "Ta–N 3.28 Å", "log10_prefactor": 14.0}, {"step": "Ta((CH3)3CN)(N(CH3)2)2* → Ta((CH3)3CN)(N(CH3)2)* + N(CH3)2*", "rev-vdW-DF2": [-0.33, 0.68, 6.2, 7.5, 8.3], "r²SCAN+rVV10": [-0.29, 0.75, 5.5, 6.8, 7.8], "optB88-vdW": [-0.33, 0.63, 6.7, 7.9, 8.6], "RPBE": [-0.49, 0.74, 5.5, 6.9, 7.8], "bonds_at_the_saddle": "Ta–N 3.29 Å", "log10_prefactor": 13.4}, {"step": "N(CH3)2* → CH3NCH2* + H*", "times": "2", "rev-vdW-DF2": [0.98, 1.4, 0.0, 2.3, 4.0], "r²SCAN+rVV10": [1.06, 1.51, -1.3, 1.3, 3.1], "optB88-vdW": [0.98, 1.36, 0.3, 2.6, 4.2], "RPBE": [1.18, 1.33, 0.6, 2.9, 4.5], "bonds_at_the_saddle": "C–H 1.99 Å", "log10_prefactor": 14.6}, {"step": "CH3NCH2* → CH3NCH2(g)", "times": "2", "rev-vdW-DF2": [1.58, 1.58, 1.8, 4.6, 6.5], "r²SCAN+rVV10": [1.65, 1.65, 1.0, 4.0, 6.0], "optB88-vdW": [1.6, 1.6, 1.6, 4.4, 6.4], "RPBE": [0.66, 0.66, 11.6, 12.7, 13.1], "log10_prefactor": 18.5}, {"step": "2 H* → H2*", "rev-vdW-DF2": [-0.18, 0.82, 4.8, 6.3, 7.4], "r²SCAN+rVV10": [-0.15, 0.85, 4.4, 6.0, 7.1], "optB88-vdW": [-0.17, 0.86, 4.4, 5.9, 7.1], "RPBE": [-0.28, 0.8, 5.0, 6.5, 7.5], "bonds_at_the_saddle": "H–H 1.22 Å", "log10_prefactor": 13.5}, {"step": "H2* → H2(g)", "rev-vdW-DF2": [0.06, 0.06, 11.6, 11.5, 11.5], "r²SCAN+rVV10": [0.05, 0.05, 11.6, 11.5, 11.5], "optB88-vdW": [0.07, 0.07, 11.5, 11.4, 11.4], "RPBE": [-0.01, 0.0, 12.3, 12.1, 12.0], "log10_prefactor": 12.0}]}, {"dose": "AlH3(N(CH3)3)", "sum": "Ta((CH3)3CN)(N(CH3)2)* + 3 AlH3(N(CH3)3)(g) → Al3Ta(s) + (CH3)3CNH2(g) + 3 N(CH3)3(g) + CH3NCH2(g) + 4 H2(g)", "steps": [{"step": "Ta((CH3)3CN)(N(CH3)2)* → Ta(N(CH3)2)* + (CH3)3CN*", "rev-vdW-DF2": [1.04, 1.75, -5.2, -2.0, 0.2], "r²SCAN+rVV10": [1.07, 1.89, -6.7, -3.3, -0.8], "optB88-vdW": [1.01, 1.72, -4.9, -1.8, 0.4], "RPBE": [0.87, 1.73, -5.0, -1.9, 0.4], "bonds_at_the_saddle": "Ta–N 3.40 Å", "log10_prefactor": 13.3}, {"step": "AlH3(N(CH3)3)(g) → AlH3(N(CH3)3)*", "times": "3", "rev-vdW-DF2": [-1.6, 0.0, 4.9, 4.9, 4.9], "r²SCAN+rVV10": [-1.83, 0.0, 4.9, 4.9, 4.9], "optB88-vdW": [-1.53, 0.0, 4.9, 4.9, 4.9], "RPBE": [-0.76, 0.0, 4.9, 4.9, 4.9]}, {"step": "AlH3(N(CH3)3)* → AlH2(N(CH3)3)* + H*", "times": "3", "rev-vdW-DF2": [0.34, 0.34, 9.8, 10.5, 11.0], "r²SCAN+rVV10": [0.35, 0.35, 9.7, 10.4, 10.9], "optB88-vdW": [0.36, 0.36, 9.6, 10.3, 10.8], "RPBE": [0.3, 0.3, 10.2, 10.8, 11.3], "bonds_at_the_saddle": "Al–H 2.75 Å", "log10_prefactor": 13.5}, {"step": "AlH2(N(CH3)3)* → AlH2* + N(CH3)3*", "times": "3", "rev-vdW-DF2": [0.12, 0.66, 6.5, 7.7, 8.6], "r²SCAN+rVV10": [0.22, 0.81, 4.9, 6.4, 7.5], "optB88-vdW": [0.1, 0.62, 7.0, 8.1, 8.9], "RPBE": [0.17, 0.57, 7.5, 8.5, 9.2], "bonds_at_the_saddle": "Al–N 3.13 Å", "log10_prefactor": 13.5}, {"step": "N(CH3)3* → N(CH3)3(g)", "times": "3", "rev-vdW-DF2": [1.08, 1.08, 6.1, 7.9, 9.1], "r²SCAN+rVV10": [1.17, 1.17, 5.2, 7.2, 8.5], "optB88-vdW": [1.14, 1.14, 5.6, 7.4, 8.7], "RPBE": [0.29, 0.29, 13.0, 13.1, 13.1], "log10_prefactor": 17.4}, {"step": "Ta(N(CH3)2)* → Ta* + N(CH3)2*", "note": "Its lowest proposed path had no saddle. Any further barrier is the height of a pose on that path over the lowest one.", "rev-vdW-DF2": [0.35, 6.3, 7.4, 8.2], "r²SCAN+rVV10": [0.59, 0.75, 4.1, 5.5, 6.6], "optB88-vdW": [0.34, 6.4, 7.4, 8.2], "RPBE": [0.72, 1.01, 1.3, 3.2, 4.6], "log10_prefactor": 12.2}, {"step": "N(CH3)2* → CH3NCH2* + H*", "values": "as above"}, {"step": "CH3NCH2* → CH3NCH2(g)", "values": "as above"}, {"step": "AlH2* → AlH* + H*", "times": "3", "rev-vdW-DF2": [0.62, 0.62, 6.8, 7.9, 8.8], "r²SCAN+rVV10": [0.78, 0.78, 5.2, 6.6, 7.6], "optB88-vdW": [0.63, 0.63, 6.7, 7.9, 8.7], "RPBE": [0.61, 0.61, 6.9, 8.0, 8.8], "bonds_at_the_saddle": "Al–H 2.34 Å", "log10_prefactor": 13.4}, {"step": "AlH* → Al* + H*", "times": "3", "rev-vdW-DF2": [-0.11, 0.04, 12.8, 12.8, 12.9], "r²SCAN+rVV10": [-0.16, 0.06, 12.5, 12.6, 12.7], "optB88-vdW": [-0.1, 0.03, 12.8, 12.9, 12.9], "RPBE": [-0.13, 0.03, 12.8, 12.9, 12.9], "bonds_at_the_saddle": "Al–H 2.36 Å", "log10_prefactor": 13.2}, {"step": "(CH3)3CN* + H* → (CH3)3CNH*", "rev-vdW-DF2": [-0.34, 0.89, 4.2, 5.8, 7.0], "r²SCAN+rVV10": [-0.4, 0.91, 3.9, 5.6, 6.7], "optB88-vdW": [-0.29, 0.96, 3.4, 5.1, 6.4], "RPBE": [-0.69, 0.61, 7.1, 8.2, 9.0], "bonds_at_the_saddle": "N–H 1.50 Å", "log10_prefactor": 13.6}, {"step": "(CH3)3CNH* + H* → (CH3)3CNH2*", "rev-vdW-DF2": [0.11, 1.3, 0.1, 2.4, 4.1], "r²SCAN+rVV10": [0.06, 1.34, -0.3, 2.1, 3.9], "optB88-vdW": [0.18, 1.37, -0.7, 1.8, 3.6], "RPBE": [-0.04, 1.25, 0.6, 2.9, 4.5], "bonds_at_the_saddle": "N–H 1.53 Å", "log10_prefactor": 13.9}, {"step": "(CH3)3CNH2* → (CH3)3CNH2(g)", "rev-vdW-DF2": [1.17, 1.17, 5.7, 7.7, 9.0], "r²SCAN+rVV10": [1.26, 1.26, 4.8, 6.9, 8.4], "optB88-vdW": [1.23, 1.23, 5.1, 7.1, 8.6], "RPBE": [0.44, 0.44, 13.0, 13.1, 13.1], "log10_prefactor": 18.0}, {"step": "2 H* → H2*", "times": "4", "values": "as above"}, {"step": "H2* → H2(g)", "times": "4", "values": "as above"}, {"step": "Ta* → Ta(s)", "reaction_energy_eV": {"rev-vdW-DF2": -2.2, "r²SCAN+rVV10": -2.41, "optB88-vdW": -2.14, "RPBE": -2.03}}, {"step": "1/3 Ta(s) + Al* → 1/3 Al3Ta(s)", "times": "3", "reaction_energy_eV": {"rev-vdW-DF2": -0.67, "r²SCAN+rVV10": -0.83, "optB88-vdW": -0.65, "RPBE": -0.67}}]}]}, "competing_reactions": {"fastest_steps_of_each_reactant_and_ligand": {"Ta((CH3)3CN)(N(CH3)2)3*": [{"step": "Ta((CH3)3CN)(N(CH3)2)3* → Ta((CH3)3CN)(N(CH3)2)2* + N(CH3)2*", "values": "as above"}, {"step": "Ta((CH3)3CN)(N(CH3)2)3* + H* → Ta((CH3)3CN)(N(CH3)2)2* + HN(CH3)2*", "rev-vdW-DF2": [-0.64, 1.13, 3.0, 5.0, 6.5], "r²SCAN+rVV10": [-0.68, 1.23, 1.9, 4.1, 5.7], "optB88-vdW": [-0.53, 1.23, 2.0, 4.2, 5.7], "RPBE": [-1.23, 0.98, 4.6, 6.3, 7.6], "bonds_at_the_saddle": "Ta–N 3.77 Å, N–H 1.53 Å", "log10_prefactor": 14.9}, {"step": "Ta((CH3)3CN)(N(CH3)2)3* → Ta((CH3)3CN)(CH3NCH2)(N(CH3)2)2* + H*", "rev-vdW-DF2": [0.06, 1.22, 0.9, 3.0, 4.4], "r²SCAN+rVV10": [0.1, 1.35, -0.5, 1.8, 3.4], "optB88-vdW": [0.06, 1.22, 1.0, 3.0, 4.5], "RPBE": [0.14, 1.3, 0.1, 2.2, 3.8], "bonds_at_the_saddle": "C–H 2.02 Å", "log10_prefactor": 13.7}, {"step": "Ta((CH3)3CN)(N(CH3)2)3* → Ta((CH3)3CN)(N(CH3)2)3(g)", "rev-vdW-DF2": [2.58, 2.58, -3.4, 1.2, 4.4], "r²SCAN+rVV10": [2.8, 2.8, -5.8, -0.8, 2.7], "optB88-vdW": [2.7, 2.7, -4.6, 0.2, 3.5], "RPBE": [-0.32, 0.0, 13.0, 13.1, 13.1], "log10_prefactor": 23.9}], "AlH3(N(CH3)3)*": [{"step": "AlH3(N(CH3)3)* → AlH2(N(CH3)3)* + H*", "values": "as above"}, {"step": "AlH3(N(CH3)3)* → AlH3* + N(CH3)3*", "rev-vdW-DF2": [-0.23, 0.57, 7.3, 8.3, 9.1], "r²SCAN+rVV10": [-0.2, 0.7, 6.0, 7.3, 8.1], "optB88-vdW": [-0.26, 0.55, 7.6, 8.6, 9.3], "RPBE": [-0.22, 0.46, 8.5, 9.3, 9.9], "bonds_at_the_saddle": "Al–N 2.75 Å", "log10_prefactor": 13.4}, {"step": "AlH3(N(CH3)3)* → AlH3(N(CH3)3)(g)", "rev-vdW-DF2": [1.6, 1.6, 1.2, 4.1, 6.1], "r²SCAN+rVV10": [1.83, 1.83, -1.2, 2.1, 4.4], "optB88-vdW": [1.53, 1.53, 2.0, 4.7, 6.6], "RPBE": [0.76, 0.76, 10.2, 11.5, 12.4], "log10_prefactor": 18.2}], "(CH3)3CN*": [{"step": "(CH3)3CN* → CH3C(CH2)(CH3)N* + H*", "rev-vdW-DF2": [0.88, 1.87, -5.8, -2.6, -0.4], "r²SCAN+rVV10": [1.02, 1.98, -6.9, -3.5, -1.1], "optB88-vdW": [0.87, 1.96, -6.7, -3.4, -1.0], "RPBE": [0.98, 2.02, -7.4, -3.9, -1.5], "bonds_at_the_saddle": "C–H 1.55 Å", "log10_prefactor": 13.9}], "N(CH3)2*": [{"step": "N(CH3)2* → CH3NCH2* + H*", "values": "as above"}], "N(CH3)3*": [{"step": "N(CH3)3* → N(CH3)3(g)", "values": "as above"}, {"step": "N(CH3)3* → CH3N(CH2)CH3* + H*", "rev-vdW-DF2": [0.32, 1.51, -1.8, 0.7, 2.5], "r²SCAN+rVV10": [0.39, 1.55, -2.3, 0.3, 2.2], "optB88-vdW": [0.28, 1.57, -2.4, 0.2, 2.1], "RPBE": [0.43, 1.65, -3.3, -0.5, 1.5], "bonds_at_the_saddle": "C–H 1.50 Å", "log10_prefactor": 14.0}]}, "the_precursor_alone": {"gases_given_off_less_taken_up_per_nm2": {"CH3NCH2(g)": 9.3, "H2(g)": 5.9, "Ta((CH3)3CN)(N(CH3)2)3(g)": -3.2, "CH3C(CH2)CH3(g)": 2.8, "HN(CH3)2(g)": 0.23, "HCN(g)": 0.13, "CH3(g)": 0.064}, "left_on_each_nm2": {"N*": 1.8, "NH*": 1.1, "(CH3)3CN*": 0.27, "Al*": 0.24, "CCC*": 0.077, "Ta(CH3C(CH2)(CH3)N)*": 0.066}, "one_of_its_routes": "1/5 Al3Ta(s) + Ta((CH3)3CN)(N(CH3)2)3(g) → 3/5 Ta2Al(s) + CH3C(CH2)CH3(g) + 3 CH3NCH2(g) + 2 H2(g) + N*", "steps": [{"step": "Ta((CH3)3CN)(N(CH3)2)3(g) → Ta((CH3)3CN)(N(CH3)2)3*", "values": "as above"}, {"step": "Ta((CH3)3CN)(N(CH3)2)3* → Ta((CH3)3CN)(N(CH3)2)2* + N(CH3)2*", "values": "as above"}, {"step": "Ta((CH3)3CN)(N(CH3)2)2* → Ta((CH3)3CN)(N(CH3)2)* + N(CH3)2*", "values": "as above"}, {"step": "Ta((CH3)3CN)(N(CH3)2)* → Ta(N(CH3)2)* + (CH3)3CN*", "values": "as above"}, {"step": "(CH3)3CN* → CH3C(CH2)(CH3)N* + H*", "values": "as above"}, {"step": "CH3C(CH2)(CH3)N* → CH3C(CH2)CH3* + N*", "rev-vdW-DF2": [0.37, 0.74, 6.1, 7.4, 8.4], "r²SCAN+rVV10": [0.37, 0.79, 5.5, 7.0, 8.0], "optB88-vdW": [0.3, 0.69, 6.6, 7.8, 8.7], "RPBE": [0.03, 7.5, 8.6, 9.4], "bonds_at_the_saddle": "C–N 2.31 Å", "log10_prefactor": 13.9}, {"step": "CH3C(CH2)CH3* → CH3C(CH2)CH3(g)", "rev-vdW-DF2": [0.55, 0.55, 10.7, 11.5, 12.1], "r²SCAN+rVV10": [0.59, 0.59, 10.3, 11.2, 11.8], "optB88-vdW": [10.1, 11.1, 11.7], "RPBE": [-0.1, 0.0, 13.0, 13.1, 13.1], "log10_prefactor": 16.4}, {"step": "Ta(N(CH3)2)* → Ta* + N(CH3)2*", "values": "as above"}, {"step": "N(CH3)2* → CH3NCH2* + H*", "times": "3", "values": "as above"}, {"step": "CH3NCH2* → CH3NCH2(g)", "times": "3", "values": "as above"}, {"step": "2 H* → H2*", "times": "2", "values": "as above"}, {"step": "H2* → H2(g)", "times": "2", "values": "as above"}, {"step": "Ta* → Ta(s)", "values": "as above"}, {"step": "2/5 Al3Ta(s) → 1/5 Ta2Al(s) + Al*", "times": "1/2", "reaction_energy_eV": {"rev-vdW-DF2": 0.61, "r²SCAN+rVV10": 0.75, "optB88-vdW": 0.59}}, {"step": "2 Ta(s) + Al* → Ta2Al(s)", "times": "1/2", "reaction_energy_eV": {"rev-vdW-DF2": -0.96, "r²SCAN+rVV10": -1.23, "optB88-vdW": -0.92, "RPBE": -1.01}}]}, "by_thermodynamics": {"Ta((CH3)3CN)(N(CH3)2)3": {"reaction": "48/13 Al3Ta(s) + Ta((CH3)3CN)(N(CH3)2)3(g) → 23/13 Al4C3(s) + 4 AlN(s) + 61/13 TaC(s) + 27/2 H2(g)", "electronic energy, and free energy at 200, 300 and 400 °C with each gas at 1 bar, in eV": {"rev-vdW-DF2": [-10.73, -20.19, -21.51, -22.87], "r²SCAN+rVV10": [-10.82, -20.27, -21.6, -22.96], "optB88-vdW": [-12.37, -21.82, -23.14, -24.5], "RPBE": [-5.32, -14.77, -16.09, -17.45]}}, "AlH3(N(CH3)3)": {"reaction": "12/13 Al3Ta(s) + AlH3(N(CH3)3)(g) → 9/13 Al4C3(s) + AlN(s) + 12/13 TaC(s) + 6 H2(g)", "electronic energy, and free energy at 200, 300 and 400 °C with each gas at 1 bar, in eV": {"rev-vdW-DF2": [-2.83, -6.45, -6.98, -7.53], "r²SCAN+rVV10": [-2.88, -6.49, -7.02, -7.57], "optB88-vdW": [-3.27, -6.88, -7.42, -7.97], "RPBE": [-1.43, -5.05, -5.58, -6.13]}}}, "decomposition_in_the_gas": {"method": "Single points in Gaussian bases in our DFT code, on PBE0-D3(BJ) structures, for the single steps that a search with the learned potential OrbMol-v2 found likeliest. Saddles have transition-state theory's rates, and bonds that break without one a ceiling, from rejoining at every collision. Surfaces, chains and routes of several steps aren't counted, and can be far faster. Against 5 measured rates of silanes' and aluminium alkyls' eliminations at high pressure, the rates were off by a mean factor of 18.1 in ωB97M-V, 19.8 in PBE0-D3(BJ) and 86.0 in r²SCAN-D4. So ωB97M-V missed our pass mark (tenfold, with differences under 50% off and 85% right in sign). No transition metal's rate was checked, nor the slowing at low pressure. These rates aren't in the simulation.", "Ta((CH3)3CN)(N(CH3)2)3": {"fastest_at_400_°C": "Ta((CH3)3CN)(N(CH3)2)3 → Ta((CH3)3CN)(CH3NCH2)(N(CH3)2) + HN(CH3)2", "log10 of a ceiling on the calculated channels' forward rate per second at 200, 300 and 400 °C": {"ωB97M-V": [-7.6, -3.8, -0.8], "PBE0-D3(BJ)": [-8.4, -4.2, -0.8], "r²SCAN-D4": [-7.3, -3.5, -0.3], "ωB97M(2)": [-7.4, -3.7, -0.9]}}, "AlH3(N(CH3)3)": {"fastest_at_400_°C": "AlH3(N(CH3)3) → AlH3 + N(CH3)3", "log10 of a ceiling on the calculated channels' forward rate per second at 200, 300 and 400 °C": {"ωB97M-V": [2.3, 4.2, 5.3], "PBE0-D3(BJ)": [2.3, 4.2, 5.3], "r²SCAN-D4": [2.0, 4.1, 5.2], "ωB97M(2)": [2.2, 4.2, 5.3], "CCSD(T)": [2.1, 4.1, 5.3]}}}}, "simulated_growth": {"about": "Simulated every 25 °C. Growth is the metal's atoms a nm² in the last cycle, and counts from 0.15. It's unlimited, as in chemical vapour deposition, if it's over 30 or if a dose of the precursor by itself still deposits over a quarter as much after 200 to 1,900 s of it, on the shared steps, which lack any traps or routes that this cycle's add. That deposit may then still be changing, by tenfold or more. What one reactant deposits otherwise is named at about that share, and etching is a net loss of the metal. Such rates assume an endless supply of gas. Self-limited growth needn't be saturated, since the cycle may clear the residues that stop a reactant by itself. A window is where growth is self-limited, the metal's share of the deposit is within 9 at.% of the film's, the precursor doesn't go on depositing with its residues, and no foreign solid is named. One is named only if it's favoured at the end of every dose (in unlimited growth, of the precursor's), among the elements and the incomplete set of compounds, nearly all binary, that were calculated. The face also has to hold over one atom a nm² of each of its foreign elements, even if only in whole ligands, so a solid may be favoured within a window too. Of several, the one that gains most for each of its atoms is named, though another may be more stable. All four functionals put every checked deposition from a halide, a carbonyl or RuO4 too far uphill, by about half of its enthalpy's mean size, so a lack of growth, or etching, may be false even where they agree.", "doubt": "Any metal from the precursor by itself grows at this compound face's rates, though it would soon cover the face, so such growth may be false. The precursor's carbon has no sink in the model's main runs, so any that stays shuts the face, and limits the growth by assumption. A lack of deposition by the precursor alone, or a window's upper end, is therefore no sign that it's stable. In the other limit, if its carbon can also become graphite with no barrier, which may be too easy, the precursor alone first goes on depositing at 350 °C in rev-vdW-DF2. No calculated solid limits how fast AlH3 can leave, so that volatility is assumed. Near or below the simulated amounts of H*, DFT's layers rebuild the face or react, so their saturation is unsure, and a real face may go on reacting.", "rev-vdW-DF2": {"°C": [150, 200, 250, 350], "Ta in a cycle": [0, 0, 0, 3.4], "Ta from the precursor alone, with no sink for its carbon": [0, 0, 0, 0, 0.028, 0.1, 0.086], "the same if its residues can form solids": [0, 0, 0, 0, 0.029, 0.021], "Ta from the precursor alone, if its residues can form solids, and its carbon graphite, with no barrier": [0, 0, 0, 0, 0.029, 3.1], "C left in broken ligands by its first dose": [0, 0.01, 0.36, 0.022, 0.036], "at_100_°C_where_the_cycles_give_no_growth": {"left_on_each_nm2": {"Al*": 17, "H*": 13, "AlH3*": 5.4, "Ta((CH3)3CN)(N(CH3)2)*": 1.9}}}, "r²SCAN+rVV10": {"°C": [150, 200, 250, 350], "Ta in a cycle": [0, 0, 0, 2.0], "Ta from the precursor alone, with no sink for its carbon": [0, 0, 0, 0, 0, 0.028], "Ta from the precursor alone, if its residues can form solids, and its carbon graphite, with no barrier": [0, 0, 0, 0, 0], "atoms from AlH3(N(CH3)3) alone, in one dose after a long exposure of the clean face": [0, 1.5, 48, 910, 11000, 79000, 380000], "C left in broken ligands by its first dose": [0, 0, 0.05, 0.028], "at_125_°C_where_the_cycles_give_no_growth": {"left_on_each_nm2": {"Al*": 15, "H*": 13, "AlH3*": 5.4, "Ta((CH3)3CN)(N(CH3)2)*": 1.9}}}, "optB88-vdW": {"°C": [150, 200, 250, 350], "Ta in a cycle": [0, 0, 0, 2.0, 3.0], "Ta from the precursor alone, with no sink for its carbon": [0, 0, 0, 0.007, 0.012, 0.028, 0.14], "the same if its residues can form solids": [0, 0, 0, 0.007, 0.014, 0.12, 0.36], "Ta from the precursor alone, if its residues can form solids, and its carbon graphite, with no barrier": [0, 0, 0, 0.007, 0.014, 0.14, 1.5], "atoms from AlH3(N(CH3)3) alone, in one dose after a long exposure of the clean face": [0.22, 13, 280, 3000, 21000, 91000], "C left in broken ligands by its first dose": [0, 0.074, 0.24, 0.025, 0.085], "at_100_°C_where_the_cycles_give_no_growth": {"left_on_each_nm2": {"Al*": 17, "H*": 13, "AlH3*": 5.4, "Ta((CH3)3CN)(N(CH3)2)*": 1.9}}}, "RPBE": {"outcomes": {"50 to 75 °C": "no growth of Al3Ta", "100 °C": "no growth of Al3Ta; the co-reactant by itself, from the clean face, goes on depositing its own metal", "125 to 650 °C": "the cycles deposit an excess of the co-reactant's metal; the co-reactant by itself, from the clean face, goes on depositing its own metal"}, "°C": [150, 200, 250, 350], "Ta in a cycle": [0, 0, 0, 0, 0, 0, 0], "Ta from the precursor alone, with no sink for its carbon": [0, 0, 0, 0, 0, 0, 0], "Ta from the precursor alone, if its residues can form solids, and its carbon graphite, with no barrier": [0, 0, 0, 0, 0, 0, 0], "atoms from AlH3(N(CH3)3) alone, in one dose after a long exposure of the clean face": [0.39, 8.3, 3500, 11000, 24000], "C left in broken ligands by its first dose": [0, 0, 0, 0, 0, 0, 0], "at_100_°C_where_the_cycles_give_no_growth": {"left_on_each_nm2": {"Al*": 16, "H*": 8.2, "AlH3*": 5.4}}}, "rev-vdW-DF2, if every adsorbate crowds every other": {"50 to 100 °C": "no growth of Al3Ta", "125 °C": "no growth of Al3Ta, with solid AlN favoured", "150 to 175 °C": "no growth of Al3Ta, with solid AlN favoured; the co-reactant by itself, from the clean face, goes on depositing its own metal", "200 to 300 °C": "the cycles deposit an excess of the co-reactant's metal, with solid AlN favoured; the co-reactant by itself, from the clean face, goes on depositing its own metal", "350 to 500 °C": "the cycles deposit an excess of the co-reactant's metal, off the film's composition; the co-reactant by itself, from the clean face, goes on depositing its own metal", "525 °C": "the cycles deposit an excess of the co-reactant's metal, off the film's composition; a dose converts or removes nearly all of the main solid within reach, so the amounts may depend on that assumed depth; the co-reactant by itself, from the clean face, goes on depositing its own metal", "550 °C": "unlimited growth, off the film's composition, with solid AlN favoured; a dose converts or removes nearly all of the main solid within reach, so the amounts may depend on that assumed depth; the co-reactant by itself, from the clean face, goes on depositing its own metal", "575 °C": "unlimited growth, off the film's composition, with solid AlN favoured; a dose converts or removes nearly all of the main solid within reach, so the amounts may depend on that assumed depth; the co-reactant by itself, from the clean face, goes on depositing its own metal; the precursor by itself deposits more if its residues can form TaN", "600 °C": "unlimited growth, off the film's composition, with solid TaC favoured; a dose converts or removes nearly all of the main solid within reach, so the amounts may depend on that assumed depth; the co-reactant by itself, from the clean face, goes on depositing its own metal; the precursor by itself deposits more if its residues can form TaN", "625 to 650 °C": "unlimited growth, off the film's composition, with solid TaC favoured; the co-reactant by itself, from the clean face, goes on depositing its own metal; the precursor by itself deposits more if its residues can form TaN"}}, "one_simulated_cycle": {"about": "Only the largest amounts are given.", "doses": [{"dose": "Ta((CH3)3CN)(N(CH3)2)3", "gases_given_off_less_taken_up": {"CH3NCH2(g)": 0.68, "H2(g)": 0.33, "C2H4(g)": 0.0054}, "left_after_its_purge": {"Al*": 17}, "change_in_solids": {"Al3Ta(s)": 0.11}}, {"dose": "AlH3(N(CH3)3)", "gases_given_off_less_taken_up": {"H2(g)": 99000, "AlH3(N(CH3)3)(g)": -75000, "N(CH3)3(g)": 75000, "AlH3(g)": 8700, "HN(CH3)2(g)": 0.068}, "left_after_its_purge": {"Al*": 17, "Ta((CH3)3CN)(N(CH3)2)*": 1.4, "(CH3)3CN*": 0.07}, "change_in_solids": {"Al(s)": 66000}}]}, "simulated_window_up_to_400_°C": {"rev-vdW-DF2": "none", "r²SCAN+rVV10": "none", "optB88-vdW": "none", "RPBE": "none", "agreement": "No functional has one.", "rev-vdW-DF2, if every adsorbate crowds every other": "none"}}